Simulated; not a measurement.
{"molecule": "Pt(CO)2(SMe2)", "what": "How dicarbonyl(dimethyl sulfide)platinum ionises, takes up an electron and breaks into ions, in the gas", "formula": "C4H6O2PtS", "ligands": {"CO": "carbonyl", "SMe2": "dimethyl sulfide"}, "about": "Each species is calculated as one molecule in vacuum, in its lowest form found. Molecules are chosen to fill series, and some have never been made.", "series": ["The ions of Pt(CO)2L (L neutral), in the gas", "Ions by the loss of CO from Pt(CO)2L (L neutral), in the gas", "Ions by the loss of L from Pt(CO)2L (L neutral), in the gas"], "method": {"program": "PySCF 2.15.1, with density fitting. Our own code converges most of its orbitals, by direct minimisation, moves the atoms, and does some of its sums in a faster order.", "structures": "Relaxed in ωB97X-D3(BJ) and def2-TZVP (def2-SVP on C and H past 12 atoms), with core potentials beyond Kr, and with diffuse s and p functions for an anion. Differences of its forces gave the harmonic vibrations. Hirshfeld's charges and spins rest on spherical, spin-restricted Hartree–Fock atoms in their ground configurations, with fractional fillings.", "search": "A neutral's shapes, conformers and spins were searched with the learned potential OrbMol-v2, and then with DFT. Each ion was relaxed in its likely spins, first in def2-SVP, from the neutral's structure, from forms that the potential proposed and, with up to 8 atoms, from stretched and bent ones. It's the lowest form that any start reached, even if its bonds changed. Other isomers weren't searched for, and may lie lower. DFT then also relaxed Pt(CO)2(SMe2)⁻ and Pt(CO)(SMe2)⁻ from the potential's forms with an S–C bond of the dimethyl sulfide broken. No neutral had such a start, so an affinity to one of those forms includes the energy of its change of bonds. Whatever its spin, such a further form is given only if, with the shared terms, it's over 0.05 eV below the first in ωB97M-V, and below it in another functional too, or if the first search gave no form.", "energies": "Differences of single points on those structures, with all electrons and scalar relativity (X2C), in x2c-TZVPPall with diffuse s, p and d functions (on H, x2c-TZVPall with a diffuse s). Each electronic state is the lowest found in ωB97X-D3(BJ), and the other methods start from it. Open shells are unrestricted, and so is a singlet where that was found to lower it. The main method is ωB97M-V, whose VV10 term is added after convergence, and B2GP-PLYP is a double hybrid. Each species has the spin that is lowest in ωB97M-V, unless all three other functionals put another lower. PBE0, and r²SCAN more so, tend to spread a hole or an extra electron too widely, which makes such ions too stable. An anion counts only if it holds its electron, in ωB97M-V and at its own structure, since the energy of one that doesn't depends on the basis.", "shared_terms": "Every method's value includes the same spin–orbit shift, from two-component X2C with Boettger's screening, in a split-valence basis, with 30% exact and 70% non-collinear Slater exchange, whose spin part is scaled where a transition metal's spin would otherwise change. In tests that scaling itself lowered a state by up to 0.14 eV (2% of an ionisation energy), and which states had it isn't recorded. The shift can also miss much of a degenerate level's lowering, which matters most in small radicals of heavy metals. Adiabatic values and thresholds are for 0 K, with the same unscaled zero-point energies. Vertical ones have none. An affinity is positive where the anion lies below the neutral.", "neutrals_whose_search_was_refined_in_PBE0-D3(BJ)_in_dft": ["Pt(CO)2(SMe2)", "CO", "Pt(CO)2", "Me2S"]}, "checks_against_measurements": ["On 24 measured vertical ionisation energies of transition metals' compounds (d⁰ and d¹⁰ halides and oxides, metallocenes and two carbonyls), ωB97M-V is off by a mean of 0.22 eV (2.3%), which passes the limit of 5% that was set beforehand, as do its trends. It had no case like this one, so this counts as unchecked.", "On 23 measured adiabatic ionisation energies of transition metals' compounds (small oxides, carbonyls, Cp compounds and three monofluorides), ωB97M-V is off by a mean of 0.22 eV (2.9%), which passes the limit of 5% that was set beforehand, as do its trends. It had no case like this one, so this counts as unchecked.", "On 36 measured adiabatic electron affinities of transition metals' compounds (mostly oxides and carbonyls, with only two halides), ωB97M-V is off by a mean of 0.20 eV (9.8%), which passes the limit of 12% that was set beforehand, as do its trends. It had no case like this one, so this counts as unchecked.", "On 14 measured vertical detachment energies (two thirds of them of metal halides' closed-shell anions), ωB97M-V is off by a mean of 0.13 eV (2.7%), but that is too few to judge. It gave no value for 1 more. Its mean signed error is -2.0%, and its largest is 0.22 eV. Its differences between related molecules are 17% off, and 5 of the 5 that are clearly not zero have the right sign. The other methods' mean errors are PBE0-D3(BJ) 11.1% on 14, r²SCAN-D4 15.0% on 14, B2GP-PLYP-D3(BJ) 5.4% on 14, CCSD(T) 1.2% on 14.", "On 16 measured thresholds of dissociative ionisation (of halomethanes, three hydrides and three carbonyls), ωB97M-V is off by a mean of 0.25 eV (2.1%), which passes the limit of 3% that was set beforehand, as do its trends. It had no case like this one, so this counts as unchecked.", "Vertical affinities and the other thresholds have no check of their own."], "check_of_the_search": "120 of these molecules, of up to 25 atoms, were drawn at random and calculated again from other starts, with twice the search. Of 63 main-group ones, 59 kept their ionisation energies and adiabatic affinity within 0.05 eV (about 0.5% of an ionisation energy), and in 1 a value changed by over 0.2 eV or only one search found the ion. Of 57 with a transition metal, 54 kept their ionisation energies and adiabatic affinity within 0.05 eV (about 0.5% of an ionisation energy), and in none a value changed by over 0.2 eV or only one search found the ion.", "check_in_a_second_code": "Psi4 1.11 repeated ωB97M-V's single points for 56 small molecules drawn at random, from its own first guess and with no search for the electronic state. Of 99 adiabatic ionisation energies and affinities, 88 agree within 0.02 eV (about 0.2% of an ionisation energy, or 1% of an affinity), and 9 differ by over 0.1 eV. In 8 of those Psi4's total energies are the higher, as they would be if it stopped in a higher state. The median difference is 0.3 meV. ", "doubts": ["Some of these results are doubtful; see the notes after them."], "ionisation": {"vertical_ionisation_energy": {"eV": {"ωB97M-V": 8.1, "PBE0-D3(BJ)": 8.05, "r²SCAN-D4": 7.99, "B2GP-PLYP-D3(BJ)": 8.26}, "agreement": "They agree on its sign, and span 0.27 eV (3% of ωB97M-V's).", "of_which_eV": {"spin–orbit": -0.05}}, "adiabatic_ionisation_energy": {"eV": {"ωB97M-V": 7.29, "PBE0-D3(BJ)": 7.35, "r²SCAN-D4": 7.41, "B2GP-PLYP-D3(BJ)": 7.51}, "agreement": "They agree on its sign, and span 0.22 eV (3% of ωB97M-V's).", "of_which_eV": {"zero-point": 0.01, "spin–orbit": 0.0}}, "the_ion's_relaxation_from_the_neutral's_structure_in_ωB97M-V_eV": -0.87, "the_orbital_that_is_emptied_in_ωB97M-V": {"percent_on": {"Pt 5d": 38, "S 3p": 29, "C 2p": 12, "O 2p": 10, "C 2s": 4}, "rms_radius_Å": 2.1, "without_that_electron_it_is_a": "doublet"}}, "attachment": {"vertical_electron_affinity": {"eV": {"ωB97M-V": 0.17, "PBE0-D3(BJ)": 0.38, "r²SCAN-D4": 0.48, "B2GP-PLYP-D3(BJ)": 0.29}, "agreement": "They agree on its sign, and span 0.31 eV (182% of ωB97M-V's).", "of_which_eV": {"spin–orbit": 0.01}}, "adiabatic_electron_affinity": {"the_ion_is": "rearranged", "eV": {"ωB97M-V": 1.1, "PBE0-D3(BJ)": 1.31, "r²SCAN-D4": 1.45, "B2GP-PLYP-D3(BJ)": 1.09}, "agreement": "They agree on its sign, and span 0.36 eV (33% of ωB97M-V's).", "of_which_eV": {"zero-point": 0.03, "spin–orbit": 0.03}}, "anion's_vertical_detachment_energy": {"the_ion_is": "rearranged", "eV": {"ωB97M-V": 2.0, "PBE0-D3(BJ)": 1.92, "r²SCAN-D4": 1.83, "B2GP-PLYP-D3(BJ)": 1.8}, "agreement": "They agree on its sign, and span 0.20 eV (10% of ωB97M-V's).", "of_which_eV": {"spin–orbit": 0.01}}, "the_ion's_relaxation_from_the_neutral's_structure_in_ωB97M-V_eV": -0.9, "the_extra_electron's_orbital_in_the_relaxed_anion_in_ωB97M-V": {"percent_on": {"C 2p": 32, "Pt 5d": 19, "O 2p": 14, "C 2s": 10, "S 3p": 8, "beyond the free atoms' filled and partly filled shells": 11}, "rms_radius_Å": 2.3, "without_that_electron_it_is_a": "singlet"}, "notes": ["Pt(CO)2(SMe2)⁻ has 1 stretched or broken C–S bond (3.79 Å) and 1 new C–C contact at a bonding distance (1.53 Å).", "A spectrum is unlikely to show the adiabatic value, since that form is so unlike the neutral, and a barrier may lie between them.", "In ωB97M-V a doublet form of Pt(CO)2(SMe2)⁻ with its dimethyl sulfide whole lies 0.78 eV higher at 0 K, and gives an affinity of 0.32 eV."]}, "breaking": {"a_threshold_is": "The least energy that an electron has to bring, for two parts at rest in their lowest forms. An ion can appear later than that, since no barrier or rate of breaking is calculated, and attachment happens only at the molecule's resonances, which aren't calculated either. A negative threshold means that the step gives out energy. To break a bond into neutrals or an ion pair, an electron usually has to excite the molecule first, which can take several eV more than the energy given. Only the breaks that are listed were calculated, and another, such as one within a ligand or the loss of H2 or HX, may need less.", "breaks": [{"parts": [{"species": "Pt(CO)(SMe2)", "name": "carbonyl(dimethyl sulfide)platinum", "spins": {"Pt(CO)(SMe2)": "singlet", "Pt(CO)(SMe2)⁺": "doublet", "Pt(CO)(SMe2)⁻": "doublet"}, "in_ωB97M-V_eV": {"adiabatic ionisation energy": 7.47, "adiabatic electron affinity, to Pt(CO)(SMe2)⁻ (rearranged)": 1.23}, "notes": ["Pt(CO)(SMe2)⁻ has 1 stretched or broken C–S bond (3.34 Å) and 1 new Pt–C contact at a bonding distance (2.12 Å).", "From starts with its ligands whole, no low form of Pt(CO)(SMe2)⁻ was found that holds its electron."]}, {"species": "CO", "name": "carbon monoxide", "spins": {"CO": "singlet", "CO⁺": "doublet"}, "in_ωB97M-V_eV": {"adiabatic ionisation energy": 14.21}, "notes": ["No form of CO⁻ was found that holds its electron and lies less than 1 eV above CO, in ωB97X-D3(BJ) and without zero-point energy."]}], "thresholds": [{"bond dissociation energy at 0 K": "Pt(CO)2(SMe2) → Pt(CO)(SMe2) + CO", "eV": {"ωB97M-V": 0.83, "PBE0-D3(BJ)": 1.05, "r²SCAN-D4": 1.17, "B2GP-PLYP-D3(BJ)": 0.91}, "agreement": "They agree on its sign, and span 0.34 eV (41% of ωB97M-V's).", "of_which_eV": {"zero-point": -0.06, "spin–orbit": 0.07}}, {"dissociative ionisation": "e⁻ + Pt(CO)2(SMe2) → Pt(CO)(SMe2)⁺ + CO + 2 e⁻", "eV": {"ωB97M-V": 8.31, "PBE0-D3(BJ)": 8.73, "r²SCAN-D4": 9.05, "B2GP-PLYP-D3(BJ)": 8.86}, "agreement": "They agree on its sign, and span 0.74 eV (9% of ωB97M-V's).", "of_which_eV": {"zero-point": -0.05, "spin–orbit": -0.16}, "dissociation_energy_of_Pt(CO)2(SMe2)⁺_into_these_in_ωB97M-V_eV": 1.02}, {"dissociative ionisation": "e⁻ + Pt(CO)2(SMe2) → Pt(CO)(SMe2) + CO⁺ + 2 e⁻", "eV": {"ωB97M-V": 15.05, "PBE0-D3(BJ)": 15.03, "r²SCAN-D4": 15.0, "B2GP-PLYP-D3(BJ)": 14.94}, "agreement": "They agree on its sign, and span 0.11 eV (1% of ωB97M-V's).", "of_which_eV": {"zero-point": -0.05, "spin–orbit": 0.07}, "dissociation_energy_of_Pt(CO)2(SMe2)⁺_into_these_in_ωB97M-V_eV": 7.76}, {"dissociative attachment": "e⁻ + Pt(CO)2(SMe2) → Pt(CO)(SMe2)⁻ (rearranged) + CO", "eV": {"ωB97M-V": -0.4, "PBE0-D3(BJ)": -0.19, "r²SCAN-D4": -0.29, "B2GP-PLYP-D3(BJ)": -0.27}, "agreement": "They agree on its sign, and span 0.21 eV (53% of ωB97M-V's).", "of_which_eV": {"zero-point": -0.16, "spin–orbit": 0.0}, "dissociation_energy_of_Pt(CO)2(SMe2)⁻_into_these_in_ωB97M-V_eV": 0.7}, {"ion pair": "e⁻ + Pt(CO)2(SMe2) → Pt(CO)(SMe2)⁻ (rearranged) + CO⁺ + e⁻", "eV": {"ωB97M-V": 13.82, "PBE0-D3(BJ)": 13.78, "r²SCAN-D4": 13.54, "B2GP-PLYP-D3(BJ)": 13.75}, "agreement": "They agree on its sign, and span 0.28 eV (2% of ωB97M-V's).", "of_which_eV": {"zero-point": -0.16, "spin–orbit": 0.0}}]}, {"parts": [{"species": "Pt(CO)2", "name": "dicarbonylplatinum", "spins": {"Pt(CO)2": "singlet", "Pt(CO)2⁺": "doublet", "Pt(CO)2⁻": "doublet"}, "in_ωB97M-V_eV": {"adiabatic ionisation energy": 8.71, "adiabatic electron affinity": 0.83}}, {"species": "Me2S", "name": "dimethyl sulfide", "spins": {"Me2S": "singlet", "Me2S⁺": "doublet"}, "in_ωB97M-V_eV": {"adiabatic ionisation energy": 8.57}, "notes": ["No form of Me2S⁻ was found that holds its electron and lies less than 1 eV above Me2S, in ωB97X-D3(BJ) and without zero-point energy."]}], "thresholds": [{"bond dissociation energy at 0 K": "Pt(CO)2(SMe2) → Pt(CO)2 + Me2S", "eV": {"ωB97M-V": 0.73, "PBE0-D3(BJ)": 0.84, "r²SCAN-D4": 0.91, "B2GP-PLYP-D3(BJ)": 0.85}, "agreement": "They agree on its sign, and span 0.18 eV (25% of ωB97M-V's).", "of_which_eV": {"zero-point": -0.05, "spin–orbit": 0.09}}, {"dissociative ionisation": "e⁻ + Pt(CO)2(SMe2) → Pt(CO)2⁺ + Me2S + 2 e⁻", "eV": {"ωB97M-V": 9.44, "PBE0-D3(BJ)": 9.85, "r²SCAN-D4": 10.21, "B2GP-PLYP-D3(BJ)": 10.02}, "agreement": "They agree on its sign, and span 0.77 eV (8% of ωB97M-V's).", "of_which_eV": {"zero-point": -0.03, "spin–orbit": 0.01}, "dissociation_energy_of_Pt(CO)2(SMe2)⁺_into_these_in_ωB97M-V_eV": 2.15}, {"dissociative ionisation": "e⁻ + Pt(CO)2(SMe2) → Pt(CO)2 + Me2S⁺ + 2 e⁻", "eV": {"ωB97M-V": 9.3, "PBE0-D3(BJ)": 9.28, "r²SCAN-D4": 9.29, "B2GP-PLYP-D3(BJ)": 9.37}, "agreement": "They agree on its sign, and span 0.09 eV (1% of ωB97M-V's).", "of_which_eV": {"zero-point": -0.09, "spin–orbit": 0.08}, "dissociation_energy_of_Pt(CO)2(SMe2)⁺_into_these_in_ωB97M-V_eV": 2.01}, {"dissociative attachment": "e⁻ + Pt(CO)2(SMe2) → Pt(CO)2⁻ + Me2S", "eV": {"ωB97M-V": -0.1, "PBE0-D3(BJ)": -0.22, "r²SCAN-D4": -0.28, "B2GP-PLYP-D3(BJ)": -0.03}, "agreement": "They leave its sign open, as one is within 0.05 eV of zero, and span 0.25 eV (250% of ωB97M-V's).", "of_which_eV": {"zero-point": -0.06, "spin–orbit": 0.01}, "dissociation_energy_of_Pt(CO)2(SMe2)⁻_into_these_in_ωB97M-V_eV": 1.01}, {"ion pair": "e⁻ + Pt(CO)2(SMe2) → Pt(CO)2⁻ + Me2S⁺ + e⁻", "eV": {"ωB97M-V": 8.47, "PBE0-D3(BJ)": 8.22, "r²SCAN-D4": 8.1, "B2GP-PLYP-D3(BJ)": 8.49}, "agreement": "They agree on its sign, and span 0.39 eV (5% of ωB97M-V's).", "of_which_eV": {"zero-point": -0.11, "spin–orbit": 0.01}}]}], "notes": ["In ωB97M-V the lowest dissociative ionisation here is e⁻ + Pt(CO)2(SMe2) → Pt(CO)(SMe2)⁺ + CO + 2 e⁻, at 8.31 eV. It's the lowest in the other methods too.", "In ωB97M-V the lowest dissociative attachment here is e⁻ + Pt(CO)2(SMe2) → Pt(CO)(SMe2)⁻ (rearranged) + CO, at -0.40 eV. Another is lower in PBE0-D3(BJ).", "Of the thresholds given, the lowest whose ion keeps its own bonds is e⁻ + Pt(CO)2(SMe2) → Pt(CO)2⁻ + Me2S, at -0.10 eV."]}, "structures": [{"species": "Pt(CO)2(SMe2)", "spin": "singlet", "in_ωB97X-D3(BJ)": {"parts": [{"part": "Pt", "count": 1, "Hirshfeld_charge_e": 0.02}, {"part": "CO", "count": 2, "distances_Å": {"Pt–C": 1.907}, "Hirshfeld_charge_e": -0.1}, {"part": "SMe2", "count": 1, "distances_Å": {"Pt–S": 2.388}, "Hirshfeld_charge_e": 0.18}], "angles_degrees": {"C–Pt–C": [127], "C–Pt–S": [116, 117]}, "zero_point_energy_eV": 2.554, "atoms_Å": "Pt 0.000 0.000 0.000; C 0.640 -0.531 -1.716; O 0.979 -0.794 -2.778; C -1.275 1.369 0.372; O -2.044 2.204 0.519; C 1.049 -0.029 3.248; S 0.866 -1.185 1.884; C 2.596 -1.561 1.578; H 0.039 0.297 3.530; H 1.637 0.846 2.938; H 1.528 -0.528 4.103; H 2.625 -2.266 0.737; H 3.148 -0.652 1.306; H 3.042 -2.029 2.468"}}, {"species": "Pt(CO)2(SMe2)⁺", "spin": "doublet", "⟨S²⟩_in_ωB97M-V": 0.75, "starts_relaxed": {"by the learned potential": 22, "by DFT": 3}, "in_ωB97X-D3(BJ)": {"parts": [{"part": "Pt", "count": 1, "Hirshfeld_charge_e": 0.23, "Hirshfeld_spin": 0.61}, {"part": "CO", "count": 1, "distances_Å": {"Pt–C": 1.98}, "Hirshfeld_charge_e": 0.17, "Hirshfeld_spin": 0.08}, {"part": "CO", "count": 1, "distances_Å": {"Pt–C": 1.955}, "Hirshfeld_charge_e": 0.15, "Hirshfeld_spin": 0.08}, {"part": "SMe2", "count": 1, "distances_Å": {"Pt–S": 2.381}, "Hirshfeld_charge_e": 0.45, "Hirshfeld_spin": 0.23}], "angles_degrees": {"C–Pt–C": [166], "C–Pt–S": [95, 99]}, "zero_point_energy_eV": 2.565, "atoms_Å": "Pt 0.000 0.000 0.000; C -1.705 -0.907 -0.439; O -2.667 -1.445 -0.661; C 1.574 1.158 0.068; O 2.495 1.802 0.140; C 0.781 -0.275 3.230; S 0.510 -1.398 1.859; C 2.171 -2.000 1.553; H -0.174 0.225 3.443; H 1.553 0.468 2.989; H 1.083 -0.869 4.104; H 2.134 -2.635 0.658; H 2.874 -1.170 1.401; H 2.479 -2.607 2.417"}}, {"species": "Pt(CO)2(SMe2)⁻", "spin": "doublet", "⟨S²⟩_in_ωB97M-V": 0.76, "starts_relaxed": {"by the learned potential": 22, "by DFT": 4}, "in_ωB97X-D3(BJ)": {"parts": [{"part": "Pt", "count": 1, "Hirshfeld_charge_e": 0.05, "Hirshfeld_spin": 0.4}, {"part": "CO", "count": 1, "distances_Å": {"Pt–C": 1.855}, "Hirshfeld_charge_e": -0.27, "Hirshfeld_spin": 0.26}, {"part": "CO", "count": 1, "distances_Å": {"Pt–C": 2.044}, "Hirshfeld_charge_e": -0.31, "Hirshfeld_spin": 0.2}, {"part": "SMe2", "count": 1, "distances_Å": {"Pt–S": 2.33}, "Hirshfeld_charge_e": -0.47, "Hirshfeld_spin": 0.15}], "angles_degrees": {"C–Pt–C": [102], "C–Pt–S": [95, 163]}, "zero_point_energy_eV": 2.528, "atoms_Å": "Pt 0.000 0.000 0.000; C -1.342 1.271 0.159; O -2.275 1.963 0.221; C -1.072 -1.725 -0.233; O -1.605 -2.095 -1.260; C -1.202 -2.558 1.041; S 2.086 -1.035 -0.083; C 1.869 -2.602 -0.974; H -1.684 -3.528 0.830; H -1.806 -1.989 1.766; H -0.207 -2.699 1.491; H 1.257 -3.317 -0.401; H 1.384 -2.447 -1.949; H 2.860 -3.055 -1.139"}}], "notes_on_the_results": {"doubts": ["ωB97M-V lies 0.42 eV outside the other functionals' range for e⁻ + Pt(CO)2(SMe2) → Pt(CO)(SMe2)⁺ + CO + 2 e⁻ (and over 0.3 eV for 1 more threshold), so the main value is unsure. In smaller compounds of transition metals where it did so, CCSD(T) usually lay towards the others."]}, "run_times": ["ωB97X-D3(BJ) relaxations of a neutral species, with its vibrations, and its single points in four functionals and with spin–orbit coupling, and its ions at that structure, its Hartree–Fock orbitals and its dipole in small fields, in PySCF, 2 runs (12 to 14 atoms): 867 to 969 s each on 8 vCPUs (AMD EPYC).", "search over the ions' shapes, conformers and spins, with the learned potential OrbMol-v2, 4 runs (5 to 14 atoms): 21 to 58 s each on 4 vCPUs (AMD EPYC).", "ωB97X-D3(BJ) relaxations of a cation, with its vibrations, and its single points in four functionals and with spin–orbit coupling, in PySCF, 2 runs (12 to 14 atoms): 831 to 1,159 s each on 8 vCPUs (AMD EPYC).", "ωB97X-D3(BJ) relaxations of an anion, with its vibrations, and its single points in four functionals and with spin–orbit coupling, in PySCF, 2 runs (14 atoms): 987 to 1,313 s each on 8 vCPUs (AMD EPYC).", "search over shapes, conformers and spins, with the learned potential OrbMol-v2 (12 atoms): 29 s on 4 vCPUs (AMD EPYC).", "ωB97X-D3(BJ) relaxations of an anion, in PySCF (12 atoms): 965 s on 8 vCPUs (AMD EPYC).", "ωB97X-D3(BJ) relaxations of an anion, with its vibrations, and its single points in four functionals and with spin–orbit coupling, in PySCF, 2 runs (5 to 12 atoms): 632 to 2,638 s each on 4 vCPUs (Intel Xeon).", "ωB97X-D3(BJ) relaxations of a neutral species, with its vibrations, and its single points in four functionals and with spin–orbit coupling, and its ions at that structure, its Hartree–Fock orbitals and its dipole in small fields, in PySCF, 3 runs (2 to 9 atoms): 21 to 701 s each on 4 vCPUs (AMD EPYC).", "ωB97X-D3(BJ) relaxations of a cation, with its vibrations, and its single points in four functionals and with spin–orbit coupling, in PySCF, 3 runs (2 to 9 atoms): 26 to 371 s each on 4 vCPUs (AMD EPYC, Intel Xeon).", "ωB97X-D3(BJ) relaxations of an anion, in PySCF, 2 runs (2 to 9 atoms): 14 to 109 s each on 4 vCPUs (AMD EPYC)."]}